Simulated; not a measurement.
{"formula": "Ca4Al3Ge", "space_group": "Pmm2", "property": "optical response and colour of a metal", "method": {"name": "r²SCAN", "program": "dft", "known_error": "In our tests on 21 metals, its reflectance near 633 nm missed the measured one by 4 percentage points in the median, but by 19 to 28 in copper, TiN and AuAl₂, and in an earlier test by 38 in VN."}, "notes": ["The spectrum is that of independent particles, without local fields or spin–orbit coupling. The free electrons' damping isn't calculated, but taken as 0.1 eV. The transitions between bands are smeared by 0.1 eV, and their lifetimes, which would smooth peaks and dips, are left out.", "A reflectance is a flat surface's at normal incidence, and the colour is that of its mirror reflection in daylight. They and ε are means over polarisations. The film is free-standing and has that mean ε, and the sunlight is AM1.5G. The sphere is far smaller than the wavelength, and a value for a range is a mean over photon energy.", "The lowest plasmon is taken as the first energy at which ε₁ rises through zero with an ε₂ under 2, or under 5 if that zero is sharp. The strongest peak of energy loss can lie far higher. Over 8 eV ε₁ often grazes zero, so the plasmon can be many eV wide, and another zero could have counted. Its energy hasn't been tested against measurement."], "values": {"unscreened_plasma_energy_of_free_electrons_eV": 3.07, "least_unscreened_plasma_energy_over_polarisations_eV": 1.98, "polarisation_of_plasmon_and_onset": "along b", "lowest_plasmon_eV": 11.97, "interband_onset_eV": null, "reflectance_percent": {"450 nm": 44, "550 nm": 45, "633 nm": 56, "650 nm": 55}, "permittivity_at_633_nm": {"ε1": -3.3, "ε2": 18}, "interband_ε2": {"0.5 eV": 15, "0.75 eV": 13, "1 eV": 17, "1.25 eV": 21, "1.5 eV": 17, "2 eV": 17, "3 eV": 9.3, "5 eV": 6.0}, "plasmonic_quality_−ε1/ε2_at_633_nm": 0.18, "colour_CIELAB": {"L*": 75, "a*": 7, "b*": 5, "C*": 9}, "sunlight_absorbed_by_an_opaque_piece_percent": 49, "daylight_through_a_10_nm_film_percent": 36, "width_of_hyperbolic_range_eV": 0.09, "absorption_of_a_small_sphere_in_water_um2_per_um3": {"400 to 700 nm": 23, "700 to 1350 nm": 7.3}, "mean_interband_ε2_from_800_to_2500_nm": 17}, "structure": {"cell": {"a": 4.306, "b": 4.489, "c": 11.353}, "sites": [["Ca", "1a", 0, 0, 0], ["Ca", "1b", 0, 0.5, 0.4967], ["Ca", "1c", 0.5, 0, 0.2776], ["Ca", "1d", 0.5, 0.5, 0.7889], ["Al", "1a", 0, 0, 0.7065], ["Al", "1b", 0, 0.5, 0.2019], ["Al", "1c", 0.5, 0, 0.577], ["Ge", "1d", 0.5, 0.5, 0.07]], "relaxed_in": "r²SCAN", "starting_structure": "a guess, made by putting other elements into a known structure and scaling its cell"}, "ground_state": {"method": "r²SCAN", "program": "dft", "energy_above_hull_meV_per_atom": 80, "magnetic_order": "none"}, "notes_on_the_results": {"notes": ["The free electrons' plasma energy is 3.07 eV (2.7 along a, 4.1 along b and 2.0 along c). The plasmon is given for light polarised along b, where the crystal conducts best. That polarisation's ε₁ first rises through zero at 1.61 eV, but with an ε₂ of 7.5 that is too damped to count as a plasmon. The lowest zero that is sharp, or has little loss, is the plasmon at 11.97 eV.", "Up to 8 eV, the mean ε₂ of the transitions between bands has a local peak of 21 at 1.3 eV. For light polarised along b, the ε₂ of the transitions between bands is already over 1 at 0.3 eV, the lowest energy that is looked at, so no onset is given. A clear window, in which it stays under 1 just above the plasmon, is looked for only where the plasmon lies under 5 eV.", "At 633 nm, by axis, ε is −7.1 + 18i along a, −2.6 + 11i along b and −0.11 + 26i along c. Depending on the polarisation, it reflects 61% along a, 50% along b and 58% along c, a contrast of 11 points.", "The absorption of a small sphere of it in water has no strong, clear peak between 0.5 and 5 eV, but rises to 82 μm² per μm³ by 5 eV. The sphere's plasmon needs ε₁ near −3.5 and a small ε₂.", "From 0.67 eV to 0.76 eV the crystal is hyperbolic: ε₁ is negative for one polarisation and positive for another, and in both larger in size than ε₂. The loss matters least at 0.72 eV, where ε is 18 + 15i along a, −23 + 19i along b and 8.6 + 11i along c. Its lower end is set by the positive ε₁, and just beyond it ε is 13 + 13i along a. Its upper end is set by the negative ε₁, and just beyond it ε is −19 + 19i along b."]}, "run_times": {"this_property": ["r²SCAN single point with independent-particle optics (8 atoms, 288 k-points, 144-point k-mesh for the optics, 114 bands, k·p interpolation between the k-points): 99 s on 4 vCPUs (AMD EPYC)."]}}